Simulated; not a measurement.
{"title": "A matched pair for the selective deposition of Mo: Mo(cht)(CO)₃, with EtOH as the inhibitor, on TiN(100) and on SiO₂", "precursor": "Mo(cht)(CO)₃ [tricarbonyl(cycloheptatriene)molybdenum]", "inhibitor": "EtOH [ethanol]", "co-reactant": "H₂ [hydrogen]", "series": ["Selective deposition: each precursor, after EtOH [ethanol], on two surfaces. The first is bare TiN(100), and the second is amorphous SiO₂ with 4.1 OH per nm²", "Selective deposition: Mo(cht)(CO)₃ [tricarbonyl(cycloheptatriene)molybdenum], after each inhibitor, on two surfaces. The first is bare TiN(100), and the second is amorphous SiO₂ with 4.1 OH per nm²"], "method": "Plane-wave PAW DFT, on periodic slabs. Learned potentials quenched any glass and proposed the poses and paths, and r²SCAN+rVV10 refined the lowest, so it gives the structures, bond lengths and charges. The other functionals' energies are single points on those structures, with hybrids only where the slab has a gap. A lower pose or path may exist, and only a few sorts of first reaction were searched. On a layer those were up to three sorts at what is left of the surface, and one attack on the inhibitor.", "known_errors": "Such calculations failed our test of whether they predict a measured selectivity. A kinetic rule, which we fixed beforehand, turned their energies into a call of growth on one surface, on the other, or with no selectivity. It was right for 22 of 50 published cases (44%), where always saying “no selectivity” is right for 25. Of the 25 selective cases it got 6 and had 3 backwards, and it called 9 of the other 25 selective. Where all the functionals agreed it was right for 19 of 38. On 24 further cases it got 11, as does that same guess. This tests the slabs, the energies and that rule together, and says nothing of any one energy's accuracy. The simpler comparisons of rates that are given here weren't tested themselves, and neither they nor the methods' agreement should be read as a forecast of whether or where a film grows. Each surface is one small, ideal patch, which is taken to stay as it is. A rate is that of the most reactive site that was found, however scarce, so a face with few such sites can seem as reactive as one with many. Steps, grain boundaries, dirt, later reactions, the precursor's decomposition in the gas and the growth of nuclei are left out, so a ratio of first steps' rates isn't a film's selectivity. This method's transition states missed our check against measurements: r²SCAN+rVV10 put 18 of 19, mostly of small molecules on silicon and metals, lower against the gas than experiments do, and was off by 0.38 eV on average (76% of their mean size, or 3.7 decades in a rate at 250 °C), and rev-vdW-DF2 by 0.30 eV (59%). A second check judged r²SCAN+rVV10's mean errors by pass marks that we fixed beforehand. Its measurements are mostly of small molecules, and its desorptions mostly of weakly bound ones, near 200 K. The 55 free-energy barriers to desorption from metals were 22% off, mostly too high, which passes, but is no better than guessing one value for all (rev-vdW-DF2 was 30% off, mostly too low, and misses). Without Au and Ag r²SCAN+rVV10's error is 32%, which would miss. The 31 on bare oxides and graphite were 18% off, which passes (rev-vdW-DF2 was 29% off, and misses). The 20 prefactors of desorption were 1.5 decades off, mostly too high, which only just passes, but is no better than guessing one value for all. The 16 free-energy barriers to a first reaction on metals were 26% off, mostly too low, which misses (rev-vdW-DF2 was 26% off, mostly too low, and misses). The 14 free-energy barriers to a layer's decomposition on metals were 51% off, mostly too high, which misses, and is no better than guessing one value for all (rev-vdW-DF2 was 50% off, and misses). The worst was four times too high, in a perfect layer that left its fragments no free site, and 3 more layers gave no value. The 10 chances that a precursor reacts at a collision were 4.2 decades off, too high in 8, which misses, and is no better than guessing one value for all (rev-vdW-DF2 was 4.0 decades off, too high in 8, and misses). About half of those references are our estimates from the dose that saturates a face, whereas the calculation is for its best site. The 12 chances that H₂ or CH₄ reacts at a collision with a metal were 1.6 decades off, too high in 12, which passes (rev-vdW-DF2 was 1.0 decades off, too high in 10, and passes). The 43 full layers' densities were 27% off, which misses. On metals the outcome was right for 42 of 43 molecules that react on heating, and 18 of 27 that leave whole, which misses. Another 5 of its slowest cases hadn't ended. No rate was checked for a precursor of Mo, Ru or Hf, on a native oxide, or for any precursor on a layer. The SiO₂ slab isn't in its lowest form. The values here count from the slab as it was prepared, unless they say otherwise.", "definitions": "Energies are electronic ones, in eV, with no zero-point term. A binding energy, a top and a reaction energy count from the surface and the molecule apart, and are negative where they lie lower. A reaction's top is its highest saddle, or what stands in for one, and its products may lie higher still. Its barrier is that top above the whole molecule's bound state, as it's given. No barrier was searched between that state and the gas or a path's start, so the desorption barrier is taken as the binding's size. A reaction's values are those of the site where its path was followed, and its product may lie lower at another. A table of the fastest reaction's rates takes each method's own fastest at each temperature. But on a layer each reaction's way in from the gas was followed too, and gives the top where it's the harder step. A layer's loss counts from the intact layer, with any co-reactant apart. It's that of one of the better-held molecules, so a weaker one may go sooner, and the last ones later. A method that has no value for it is given r²SCAN+rVV10's in the fates. Those and the uptakes are a freshly dosed layer's, before any co-reactant. A star marks what is bound to the surface, and ·H a molecule or ligand that has taken up a hydrogen.", "rates": {"about": "Rates are by transition-state theory, from each named method's energies on r²SCAN+rVV10's structures, with a value for each temperature. The spread is the range of the methods' logarithms. rev-vdW-DF2 and optB88-vdW are close kin, so their agreement shows little. Gases are ideal, with their translation, rigid rotation, symmetry number and spin. Calculated vibrations are r²SCAN+rVV10's harmonic ones, of the whole molecule and of the surface's light atoms that it engages. A small imaginary one counts as real, and any under 50 cm⁻¹ is raised to that. Estimated vibrations come from a rule of ours, which turns a gas's rigid motions into soft vibrations and is fitted to calculated ones, so their prefactors are only typical ones. On 919 calculated states, most of them outside that fit, it misses the free energy's thermal part by 12% on average (about 13-fold in a rate at 280 °C), and by far more with bulky ligands, so it's shifted to match a like calculated state where there is one. For a bulky precursor that is bonded or reacting on an insulator's layer, that shift instead comes from fits of ours to how tightly its structure is held, made on about 4,000 calculated states. With each face left out in turn, they miss those states' thermal part by 5% on average (about threefold in a rate at 250 °C). They're less sure in the most crowded states, and at a top that is no saddle. On a conductor's layer the same fits are used, and are less sure, since they were made on insulators. They're corrected there by half of their mean miss on the clean face, for that precursor or else for others. Every site is taken to cover 0.2 nm², to match the calculated one, to ignore its neighbours and to trap each molecule that strikes it while it's empty. Desorption follows from that by detailed balance. “At once” marks a constant over kT/h, about 10¹³ s⁻¹, where this theory fails and no spread is given. A reaction's rate is how fast an unreacted site is converted for good, if that were its only reaction. A product can fall back until its by-product leaves, or until a further step uses it up, which is assumed to take a second. Only the time that a site spends unreacted is counted, so a rate can exceed that step's. A layer's group that leaves as a molecule counts as lost only once it's in the gas. An H atom that splits off an arriving molecule on a metal is assumed not to return. The rate includes the wait for a molecule, so it can't exceed the collisions, and methods that all reach that limit may still differ on the barrier. Tunnelling, other conformers and a weakly bound molecule's free gliding are left out, so the spread isn't the whole error. These are single steps on an ideal face, and not rates of growth.", "celsius": [150, 250, 350], "pressures_Pa": {"precursor": 10, "inhibitor": 100, "co-reactant": 100}}, "surfaces": {"TiN(100)": {"is": "bare TiN(100)", "work_function_eV": {"r²SCAN+rVV10": 2.79}}, "SiO₂": {"is": "amorphous SiO₂ with 4.1 OH per nm²", "note": "This is one patch of 1.5 nm² of one glass, whose sites differ from each other and from other patches'. It has strained small rings, and hollows about 5 Å deep.", "slab's_band_edges_from_the_vacuum_eV": {"r²SCAN+rVV10": {"highest_filled": -8.15, "lowest_empty": -1.93}, "HSE06-D3(BJ)": {"highest_filled": -9.09, "lowest_empty": -1.75}}}}, "precursor_on_the_clean_surfaces": {"TiN(100)": {"cell": "1.16 nm², 104 atoms before the gas, 3×3 k-points and 540 eV", "doubts": ["Some of these results are doubtful; see the notes after them."], "whole_molecule": {"held_by": "1 bond between its Mo and the face's N and 3 bonds between its C and the face's Ti", "shortest_distances_Å": {"its Mo to the face's N": 2.1, "its C to the face's Ti": 2.57}, "its_most_stretched_bond": "Mo–C, by 92%", "bader_charge_of_the_bound_molecule_e": -1.02, "binding_energy_eV": {"r²SCAN+rVV10": -2.32, "rev-vdW-DF2": -1.86, "optB88-vdW": -2.1, "spread": "0.46 eV (20%)"}, "vibrations": "calculated", "desorption": {"log10_prefactor_per_second_at_250_C": 19.4, "log10_rate_constant_per_second": {"r²SCAN+rVV10": [-7.8, -2.6, 0.9], "rev-vdW-DF2": [-2.3, 1.9, 4.7], "optB88-vdW": [-0.4, 2.7]}}}, "fastest_reaction_by_r²SCAN+rVV10_at_250_C": {"equation": "Mo(cht)(CO)₃ → Mo(cht)(CO)₂* + CO*", "doubts": ["Its top is the highest structure on the lowest way through all that DFT's search calculated, and may be no true saddle.", "Some of these results are doubtful; see the notes after them."], "sort": "scission of its Mo–CO bond", "lengths_at_its_top_Å": {"Mo–C, parting": 2.22}, "bader_charge_of_the_gas's_atoms_at_its_end_e": -1.18, "reaction_energy_eV": {"r²SCAN+rVV10": -2.63, "rev-vdW-DF2": -2.12, "optB88-vdW": -2.36, "spread": "0.51 eV (19%)"}, "vibrations": "calculated", "log10_prefactor_per_second_at_250_C": 13.5, "notes_on_the_results": {"doubts": ["An approximate top stands in for its transition state, so its rate is rough. By r²SCAN+rVV10 at 250 °C its product mostly falls back, so its rate rests on the assumed further step, and would be higher if that is quicker.", "Its reaction energy is that of a lower form of the product, to which no way was calculated."]}}, "other_reactions": [{"equation": "Mo(cht)(CO)₃ → MoC₁₀H₈O₃*, with new covalent bonds", "r²SCAN+rVV10": {"reaction_energy_eV": -1.68}, "notes_on_the_results": {"doubts": ["At 250 °C its product mostly falls back."]}}, {"equation": "Mo(cht)(CO)₃ → C₁₀H₇MoO₃* + H*, by C–H scission, on the face's metal atoms", "r²SCAN+rVV10": {"reaction_energy_eV": -1.13}}, {"equation": "Mo(cht)(CO)₃ → C₁₀H₇MoO₃* + H*, by C–H scission, with the H going to the face's N", "doubts": ["Some of these results are doubtful; see the notes after them."], "r²SCAN+rVV10": {"reaction_energy_eV": -0.84}, "notes_on_the_results": {"doubts": ["At 250 °C its product mostly falls back.", "Its reaction energy is that of a lower form of the product, to which no way was calculated."]}}], "notes_on_the_results": {"doubts": ["The bound molecule has a bond far longer than in the gas (Mo–C, by 92%), so it's only loosely called whole. Its binding, and the barriers that count from it, are those of a molecule that has already opened or partly come apart."]}}, "SiO₂": {"cell": "1.45 nm², 101 atoms before the gas, 1×1 k-points and 540 eV", "doubts": ["The loss of its triene wasn't among the sorts that were searched, and might be faster than any that is given."], "whole_molecule": {"held_by": "2 hydrogen bonds between its O and the face's H", "shortest_distances_Å": {"its O to the face's H": 1.8}, "its_most_stretched_bond": "Mo–C, by 3%", "bader_charge_of_the_bound_molecule_e": 0.03, "binding_energy_eV": {"r²SCAN+rVV10": -1.15, "rev-vdW-DF2": -1.04, "optB88-vdW": -1.39, "HSE06-D3(BJ)": -1.27, "ωB97M-V": -1.16, "spread": "0.35 eV (30%)"}, "vibrations": "calculated", "desorption": {"log10_prefactor_per_second_at_250_C": 19.2, "log10_rate_constant_per_second": {"r²SCAN+rVV10": [6.8, 9.2, 10.8], "rev-vdW-DF2": [8.1, 10.3, 11.7], "optB88-vdW": [4.0, 6.9, 8.8], "HSE06-D3(BJ)": [8.0, 9.8], "ωB97M-V": [6.7, 9.1, 10.7]}}}, "fastest_reaction_by_r²SCAN+rVV10_at_250_C": {"equation": "O–H* + Mo(cht)(CO)₃ → O–Mo(CO)₃(cht·H)*", "doubts": ["Some of these results are doubtful; see the notes after them."], "sort": "addition of the face's O–H to its cht ligand and its Mo", "lengths_at_its_top_Å": {"O–H, parting": 1.39, "H–C, forming": 1.4, "Mo–O, forming": 3.32}, "bader_charge_of_the_gas's_atoms_at_its_end_e": 0.75, "reaction_energy_eV": {"r²SCAN+rVV10": -1.12, "rev-vdW-DF2": -1.01, "optB88-vdW": -1.33, "HSE06-D3(BJ)": -1.15, "ωB97M-V": -1.28, "spread": "0.32 eV (29%)"}, "vibrations": "calculated", "log10_prefactor_per_second_at_250_C": 13.8, "notes_on_the_results": {"doubts": ["By r²SCAN+rVV10 at 250 °C its product mostly falls back, so its rate rests on the assumed further step, and would be higher if that is quicker.", "A path with a saddle 0.14 eV lower was passed over, for its poorer product or its other stages."]}}, "other_reactions": [{"equation": "Mo(cht)(CO)₃ → Mo(cht)(CO)₂* + CO", "r²SCAN+rVV10": {"reaction_energy_with_the_by_product_in_the_gas_eV": 0.73}}]}}, "inhibitor_on_the_clean_surfaces": {"TiN(100)": {"cell": "1.16 nm², 104 atoms before the gas, 3×3 k-points and 540 eV", "whole_molecule": {"held_by": "1 bond between its O and the face's Ti and 1 hydrogen bond between its H and the face's N", "shortest_distances_Å": {"its O to the face's Ti": 2.28, "its H to the face's N": 2.18}, "bader_charge_of_the_bound_molecule_e": -0.03, "binding_energy_eV": {"r²SCAN+rVV10": -0.9, "rev-vdW-DF2": -0.77, "optB88-vdW": -0.86, "spread": "0.13 eV (14%)"}, "vibrations": "calculated", "desorption": {"log10_prefactor_per_second_at_250_C": 16.7, "log10_rate_constant_per_second": {"r²SCAN+rVV10": [7.2, 9.0, 10.2], "rev-vdW-DF2": [8.7, 10.2, 11.2], "optB88-vdW": [7.6, 9.4, 10.5], "spread": [1.5, 1.2, 1.0]}}}, "fastest_reaction_by_r²SCAN+rVV10_at_250_C": {"equation": "EtOH → OEt* + H*, by O–H scission, with the H going to the face's N", "doubts": ["Some of these results are doubtful; see the notes after them."], "sort": "scission of its O–H bond at the face's N", "lengths_at_its_top_Å": {"O–H, parting": 1.27, "H–N, forming": 1.26}, "bader_charge_of_the_gas's_atoms_at_its_end_e": -0.27, "vibrations": "calculated", "log10_prefactor_per_second_at_250_C": 12.6, "notes_on_the_results": {"doubts": ["By r²SCAN+rVV10 at 250 °C its H could return within a second, so its rate holds only if that H is carried off."]}}, "other_reactions": [{"equation": "EtOH → C₂H₅O* + H*, by C–H scission, with the H going to the face's N", "notes_on_the_results": {"doubts": ["At 250 °C its product mostly falls back."]}}, {"equation": "EtOH → C₂H₅O* + H*, by C–H scission, on the face's metal atoms"}]}, "SiO₂": {"cell": "1.45 nm², 101 atoms before the gas, 1×1 k-points and 540 eV", "whole_molecule": {"held_by": "1 hydrogen bond between its O and the face's H and 1 hydrogen bond between its H and the face's O", "shortest_distances_Å": {"its O to the face's H": 1.59, "its H to the face's O": 1.91}, "bader_charge_of_the_bound_molecule_e": 0.04, "binding_energy_eV": {"r²SCAN+rVV10": -1.0, "rev-vdW-DF2": -0.98, "optB88-vdW": -1.11, "HSE06-D3(BJ)": -1.01, "ωB97M-V": -0.96, "spread": "0.15 eV (15%)"}, "vibrations": "calculated", "desorption": {"log10_prefactor_per_second_at_250_C": 17.0, "log10_rate_constant_per_second": {"r²SCAN+rVV10": [6.3, 8.3, 9.7], "rev-vdW-DF2": [6.5, 8.5, 9.9], "optB88-vdW": [5.0, 7.3, 8.8], "HSE06-D3(BJ)": [6.1, 8.2, 9.6], "ωB97M-V": [6.7, 8.7, 10.0], "spread": [1.7, 1.4, 1.2]}}}, "fastest_reaction_by_r²SCAN+rVV10_at_250_C": {"equation": "OH* + EtOH → OEt* + H₂O", "doubts": ["Some of these results are doubtful; see the notes after them."], "sort": "condensation of its O–H with the face's O–H group", "lengths_at_its_top_Å": {"O–H, parting": 1.16, "Si–O, forming": 1.79, "H–O, forming": 1.18}, "reaction_energy_with_the_by_product_in_the_gas_eV": {"r²SCAN+rVV10": -0.16, "rev-vdW-DF2": -0.16, "optB88-vdW": -0.21, "HSE06-D3(BJ)": -0.16, "ωB97M-V": -0.19, "spread": "0.05 eV (31%)"}, "desorption_barrier_of_the_by_product_eV": "The products lie under 0.1 eV higher apart than where the path ended, which may be a strained state.", "vibrations": "calculated", "log10_prefactor_per_second_at_250_C": 11.5, "notes_on_the_results": {"doubts": ["A stretch of its way has no located saddle, and a higher one may lie there.", "One of its bonds parts where no saddle was located, so its saddle is that of another stage."]}}, "other_reactions": [{"equation": "EtOH → OEt* + H*, by O–H scission, opening one of the face's Si–O bonds", "notes_on_the_results": {"doubts": ["At 250 °C its product mostly falls back.", "A path with a saddle 0.37 eV lower was passed over, for its poorer product or its other stages."]}}]}}, "inhibitor_layers": {"TiN(100)": {"form": "a layer of C₂H₅O from EtOH, held by O–Ti bonds (EtOH → C₂H₅O* + ½ H₂)", "molecules_in_the_cell": 12, "molecules_per_nm2": 6.7, "bonds_to_the_face": {"O–Ti": {"for_each_molecule": 1.0, "mean_Å": 1.82}}, "share_of_the_face_hidden_from_above": 0.98, "widest_opening_from_above_Å": 0.5, "widest_opening_with_one_missing_Å": 2.6, "energy_of_adding_the_first_eV": {"r²SCAN+rVV10": -1.43, "rev-vdW-DF2": -1.22, "optB88-vdW": -1.38, "spread": "0.21 eV (15%)"}, "loss_by_heat": {"equation": "C₂H₅O* → C₂H₅* + O*", "doubts": ["Some of these results are doubtful; see the notes after them."], "reaction_energy_eV": {"r²SCAN+rVV10": 0.72, "rev-vdW-DF2": 0.97, "optB88-vdW": 0.84, "spread": "0.25 eV (35%)"}, "vibrations": "calculated and estimated", "log10_rate_of_crossing_its_top_per_molecule_per_second": {"r²SCAN+rVV10": [-9.0, -4.7, -1.7], "rev-vdW-DF2": [-9.2, -4.8, -1.8], "optB88-vdW": [-8.1, -3.9, -1.1], "spread": [1.1, 0.9, 0.7]}, "notes_on_the_results": {"doubts": ["By r²SCAN+rVV10 at 250 °C its product mostly falls back, so its rate of crossing is an upper limit on its decomposing by this path.", "In C₂H₅O* → C₂H₅* + O* nothing was followed to the gas. Its products lie where the path ended, which may be far above their lowest places. So the molecule may decompose nearly as fast as it crosses that top."]}}, "loss_by_H₂": {"equation": "C₂H₅O* + H₂ → EtOH + H*", "note": "In r²SCAN+rVV10 its top is crossed far faster than this, and the rate is set by the escape of what leaves.", "reaction_energy_with_the_by_product_adsorbed_eV": {"r²SCAN+rVV10": 0.4, "rev-vdW-DF2": 0.48, "optB88-vdW": 0.53, "spread": "0.13 eV (32%)"}, "reaction_energy_with_the_by_product_in_the_gas_eV": {"r²SCAN+rVV10": 2.13, "rev-vdW-DF2": 2.01, "optB88-vdW": 2.23, "spread": "0.22 eV (10%)"}, "vibrations": "calculated", "log10_rate_per_molecule_per_second": {"rev-vdW-DF2": [-15.9, -11.3, -8.1], "optB88-vdW": [-18.5, -13.4, -9.9]}}}, "SiO₂": {"form": "a layer of C₂H₅O from EtOH, held by O–Si bonds, in place of some of the face's OH (EtOH + OH* → C₂H₅O* + H₂O)", "molecules_in_the_cell": 5, "molecules_per_nm2": 3.4, "height_Å": 2.1, "bonds_to_the_face": {"O–Si": {"for_each_molecule": 1.0, "mean_Å": 1.61}}, "hydrogen_bonds": {"the face's O–H to its O": {"for_each_molecule": 0.2, "mean_Å": 2.04}}, "share_of_the_face_hidden_from_above": 0.62, "widest_opening_from_above_Å": 4.2, "widest_opening_with_one_missing_Å": 4.8, "face's_protons_left_in_the_cell": {"O–H": 1}, "energy_of_adding_the_first_eV": {"r²SCAN+rVV10": -0.2, "rev-vdW-DF2": -0.21, "optB88-vdW": -0.29, "HSE06-D3(BJ)": -0.23, "ωB97M-V": -0.24, "spread": "0.09 eV (45%)"}, "loss_by_heat": {"equation": "C₂H₅O* + H* → EtOH", "doubts": ["Some of these results are doubtful; see the notes after them."], "reaction_energy_with_the_by_product_in_the_gas_eV": {"r²SCAN+rVV10": 2.22, "rev-vdW-DF2": 2.04, "optB88-vdW": 2.22, "HSE06-D3(BJ)": 2.13, "ωB97M-V": 2.23, "spread": "0.19 eV (9%)"}, "vibrations": "calculated", "log10_rate_per_molecule_per_second": {"r²SCAN+rVV10": [-8.2, -3.4, -0.4], "rev-vdW-DF2": [-6.0, -1.8, 0.8], "optB88-vdW": [-8.2, -3.4, -0.2], "HSE06-D3(BJ)": [-7.1, -2.7, 0.0], "ωB97M-V": [-8.3, -3.6, -0.7], "spread": [2.3, 1.8, 1.5]}, "notes_on_the_results": {"doubts": ["Another proposed path, which might be lower, came to nothing in DFT.", "The step C₂H₅O* + H* → EtOH uses up a cell's 1 remaining acidic H, so by itself it can take at most 1 of its 5 molecules, and only thins the layer."]}}, "loss_by_H₂": {"equation": "C₂H₅O* + H₂ → EtOH + H*", "doubts": ["Some of these results are doubtful; see the notes after them."], "reaction_energy_with_the_by_product_in_the_gas_eV": {"r²SCAN+rVV10": 1.33, "rev-vdW-DF2": 1.22, "optB88-vdW": 1.37, "HSE06-D3(BJ)": 1.21, "ωB97M-V": 1.31, "spread": "0.16 eV (12%)"}, "vibrations": "calculated", "log10_rate_per_molecule_per_second": {"r²SCAN+rVV10": [-22.4, -17.4, -14.0], "rev-vdW-DF2": [-21.8, -16.9, -13.6], "optB88-vdW": [-22.5, -17.4, -14.0], "HSE06-D3(BJ)": [-22.2, -17.2, -13.8], "ωB97M-V": [-23.6, -18.4, -14.8], "spread": [1.8, 1.5, 1.2]}, "notes_on_the_results": {"doubts": ["One of its bonds parts where no saddle was located, so its saddle is that of another stage."]}}, "notes_on_the_results": {"doubts": ["By r²SCAN+rVV10 this form wouldn't be taken up in 100 s at 100 Pa and then stay for a second, between 100 and 300 °C, so the layer may not form."]}}}, "precursor_on_a_full_layer": {"TiN(100)": {"cell": "1.78 nm², with 256 atoms in the slab and its layer, 2×2 k-points and a cutoff of 540 eV", "not_searched": ["The clean face's reaction Mo(cht)(CO)₃ → C₁₀H₇MoO₃* + H*, by C–H scission, with the H going to the face's N wasn't searched here.", "The clean face's reaction Mo(cht)(CO)₃ → MoC₁₀H₈O₃*, with new covalent bonds wasn't searched here."], "whole_molecule": {"held_by": "no bond or hydrogen bond, going by distances", "shortest_distances_Å": {"its H to an inhibitor's H": 2.22}, "height_of_its_Mo_above_the_undisturbed_layer's_highest_heavy_atom_Å": 3.8, "bader_charge_of_the_bound_molecule_e": -0.02, "binding_energy_eV": {"r²SCAN+rVV10": -0.49, "rev-vdW-DF2": -0.41, "optB88-vdW": -0.62, "spread": "0.21 eV (43%)"}, "vibrations": "estimated", "desorption": {"log10_rate_constant_per_second": {"r²SCAN+rVV10": ["at once", "at once", "at once"], "rev-vdW-DF2": ["at once", "at once", "at once"], "optB88-vdW": [11.8, 13.0, "at once"]}}}}, "SiO₂": "It wasn't calculated, since this layer isn't shown to stay at any of these temperatures, by any of the methods."}, "precursor_on_a_layer_with_one_molecule_missing": {"TiN(100)": {"cell": "1.78 nm², with 248 atoms in the slab and its layer, 2×2 k-points and a cutoff of 540 eV", "not_searched": ["The clean face's reaction Mo(cht)(CO)₃ → C₁₀H₇MoO₃* + H*, by C–H scission, with the H going to the face's N wasn't searched here.", "The clean face's reaction Mo(cht)(CO)₃ → MoC₁₀H₈O₃*, with new covalent bonds wasn't searched here."], "whole_molecule": {"held_by": "no bond or hydrogen bond, going by distances", "shortest_distances_Å": {"its H to an inhibitor's H": 2.05}, "height_of_its_Mo_above_the_undisturbed_layer's_highest_heavy_atom_Å": 2.4, "bader_charge_of_the_bound_molecule_e": -0.01, "binding_energy_eV": {"r²SCAN+rVV10": -0.67, "rev-vdW-DF2": -0.53, "optB88-vdW": -0.82, "spread": "0.29 eV (43%)"}, "vibrations": "estimated", "desorption": {"log10_prefactor_per_second_at_250_C": 17.9, "log10_rate_constant_per_second": {"r²SCAN+rVV10": [11.3, 12.6, "at once"], "rev-vdW-DF2": ["at once", "at once", "at once"], "optB88-vdW": [9.4, 11.1, 12.2]}}}, "other_reactions": [{"equation": "Mo(cht)(CO)₃ → C₁₀H₇MoO₃* + H*, by C–H scission, on the face's metal atoms", "doubts": ["Some of these results are doubtful; see the notes after them."], "r²SCAN+rVV10": {"reaction_energy_eV": 0.7}, "notes_on_the_results": {"doubts": ["Its product has a MoC₁₀H₇O₃ with no bond to the face or the layer. Whether that would stay wasn't calculated."]}}, {"equation": "[C₂H₅O]* + Mo(cht)(CO)₃ → [C₂H₅O]Mo(cht)(CO)₂* + CO, where the inhibitor's group is in square brackets", "r²SCAN+rVV10": {"reaction_energy_with_the_by_product_in_the_gas_eV": 1.67}, "notes_on_the_results": {"doubts": ["It rises to its products, with no saddle."]}}]}, "SiO₂": "It wasn't calculated, since this layer isn't shown to stay at any of these temperatures, by any of the methods."}, "comparison": {"about": "These are calculated steps on ideal slabs, and no forecast of whether or where a film grows, even where the methods agree. A rule that we built on such steps called 22 of 50 published cases of selective deposition rightly (44%), where always saying “no selectivity” gets 25. What follows comes from the same states as the rates above. The precursor's uptake is how often an empty site gains it for at least a second. Where the bound molecule stays that long, every collision is assumed to count, less any that a calculated saddle before that state turns back. Otherwise it's the collisions times the chance of its likeliest reaction that leaves its central atom there. It has a range where a product can fall back or carry that atom off, or where the whole molecule, if it ignored its neighbours, would fill most sites but leaves within a second, as the further step that uses that state up takes a second or no time. Where r²SCAN+rVV10 has a by-product leave within that second, its calculated exit is the further step, and gives no range. By our own criterion the inhibitor stays where a lone molecule takes the layer's form within 100 s at 100 Pa, and then can't return to the gas within a second. A form that loses an H to a metal, or an acidic one to a bare metallic nitride's N or a metal's adsorbed O (whose hop to the metal is assumed), stays instead unless it's over 0.2 eV uphill in free energy, with that H adsorbed or gone as H₂ at 0.1 Pa, and always where we lack the H's energy. The layer is then taken to be complete, unless heat removes one of its molecules, or takes one over the top of a scission on a metal (other than a β hydrogen's), within a second, which may only thin it, and the precursor then has no rate. Nor has it where a form that wouldn't last crosses such a top, or loses one of two fragments other than H, sooner than it returns to the gas. Otherwise, where no form stays the surface is taken to be clean, though a few molecules may still break there, and where only another form does, whose layer wasn't calculated, the precursor has no rate. A layer is full by our own cut-off on what a further molecule gains, and a missing molecule's site is as it was before the inhibitor came. Further bonds, cross-links and reactions of a molecule's leftover ligands are left out, and only a few sorts of loss were searched. A form that has given off a by-product is assumed not to return, though on a hydroxylated oxide it might, by taking a neighbouring OH's proton.", "the_inhibitor's_fate": {"TiN(100)": {"r²SCAN+rVV10": ["stays", "stays", "stays"], "rev-vdW-DF2": ["stays", "stays", "stays"], "optB88-vdW": ["stays", "stays", "stays"]}, "SiO₂": {"r²SCAN+rVV10": ["reacts too slowly to stay", "reacts too slowly to stay", "reacts too slowly to stay"], "rev-vdW-DF2": ["reacts too slowly to stay", "reacts too slowly to stay", "reacts too slowly to stay"], "optB88-vdW": ["reacts too slowly to stay", "reacts too slowly to stay", "reacts too slowly to stay"], "HSE06-D3(BJ)": ["reacts too slowly to stay", "reacts too slowly to stay", "reacts too slowly to stay"], "ωB97M-V": ["reacts too slowly to stay", "reacts too slowly to stay", "reacts too slowly to stay"]}}, "log10_of_the_precursor's_uptake_on_TiN(100)_over_that_on_SiO₂": {"without the inhibitor": {"r²SCAN+rVV10": [6.4, "5.8 to 8.5", "5.7 to 10.0"], "rev-vdW-DF2": ["5.8 to 7.6", "5.7 to 9.6", "3.5 to 11.0"], "optB88-vdW": ["0.0 to 3.7", "2.8 to 6.5", "2.8 to 7.9"], "spread": [6.4, 3.1, 3.1]}}, "at_250_C": {"the inhibitor": "By r²SCAN+rVV10, on TiN(100) the inhibitor stays, and on SiO₂ it reacts too slowly to stay. On TiN(100) the layer's form lasts only if the H that it loses is carried off. On SiO₂ the inhibitor would react in about 10^2.5 s, so a longer dose or a slightly lower barrier would leave some of it.", "without the inhibitor": "By r²SCAN+rVV10, on TiN(100) the precursor binds by 2.3 eV and stays, and is assumed to be taken up at every collision, which is an upper limit, as any barrier on its way in is left out. On TiN(100) its bound state already has a bond far longer than in the gas, and so is partly reacted. On SiO₂ the precursor is taken up by reacting (O–H* + Mo(cht)(CO)₃ → O–Mo(CO)₃(cht·H)*), at about 10^-4 s⁻¹, or at about 10^-2 s⁻¹ if that product, which can fall back, is used up at once. On SiO₂ that reaction may have an easier way than the one that is given, so the rate may be too low. Its calculated uptake is at least tenfold faster on TiN(100) by all 3 methods."}}, "run_times": {"about": "Measured hours of all the calculations that this pair draws on, most of which other records share. A card is a GPU.", "programs": ["dft", "dft", "PET-MAD-S 1.6.0", "dft-python", "simple-dftd3 1.7"], "r²SCAN+rVV10": {"core_hours": 3301.12, "card_hours": 2.23}, "rev-vdW-DF2": {"core_hours": 294.03}, "optB88-vdW": {"core_hours": 374.83}, "HSE06-D3(BJ)": {"core_hours": 0.38, "card_hours": 0.14}, "ωB97M-V": {"core_hours": 0.94, "card_hours": 0.29}, "searches, and other runs": {"core_hours": 1163.67, "card_hours": 0.32}}}